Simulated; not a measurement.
{"formula": "Ru5GeSi4", "space_group": "P4/mmm", "property": "optical response and colour of a metal", "method": {"name": "r²SCAN", "program": "dft", "known_error": "In our tests on 21 metals, its reflectance near 633 nm missed the measured one by 4 percentage points in the median, but by 19 to 28 in copper, TiN and AuAl₂, and in an earlier test by 38 in VN."}, "notes": ["The spectrum is that of independent particles, without local fields or spin–orbit coupling. The free electrons' damping isn't calculated, but taken as 0.1 eV. The transitions between bands are smeared by 0.1 eV, and their lifetimes, which would smooth peaks and dips, are left out.", "A reflectance is a flat surface's at normal incidence, and the colour is that of its mirror reflection in daylight. They and ε are means over polarisations. The film is free-standing and has that mean ε, and the sunlight is AM1.5G. The sphere is far smaller than the wavelength, and a value for a range is a mean over photon energy. The dip is the lowest clear local minimum from 390 to 750 nm, and its place is only rough.", "The lowest plasmon is taken as the first energy at which ε₁ rises through zero with an ε₂ under 2, or under 5 if that zero is sharp. The strongest peak of energy loss can lie far higher. Over 8 eV ε₁ often grazes zero, so the plasmon can be many eV wide, and another zero could have counted. Its energy hasn't been tested against measurement."], "values": {"unscreened_plasma_energy_of_free_electrons_eV": 5.61, "least_unscreened_plasma_energy_over_polarisations_eV": 5.16, "polarisation_of_plasmon_and_onset": "across c", "lowest_plasmon_eV": 23.72, "interband_onset_eV": null, "reflectance_percent": {"450 nm": 43, "550 nm": 40, "633 nm": 40, "650 nm": 40}, "permittivity_at_633_nm": {"ε1": 6.3, "ε2": 12}, "dip_in_reflectance": {"wavelength_nm": 660, "reflectance_percent": 40}, "interband_ε2": {"0.5 eV": 33, "0.75 eV": 17, "1 eV": 9.8, "1.25 eV": 8.4, "1.5 eV": 9.7, "2 eV": 12, "3 eV": 18, "5 eV": 6.5}, "colour_CIELAB": {"L*": 70, "a*": 1, "b*": -3, "C*": 4}, "sunlight_absorbed_by_an_opaque_piece_percent": 47, "daylight_through_a_10_nm_film_percent": 33, "width_of_hyperbolic_range_eV": 0.0, "absorption_of_a_small_sphere_in_water_um2_per_um3": {"400 to 700 nm": 11, "700 to 1350 nm": 9.5}, "mean_interband_ε2_from_800_to_2500_nm": 14}, "structure": {"cell": {"a": 2.929, "c": 14.698}, "sites": [["Ru", "1a", 0, 0, 0], ["Ru", "2g", 0, 0, 0.1974], ["Ru", "2g", 0, 0, 0.3943], ["Ge", "1d", 0.5, 0.5, 0.5], ["Si", "2h", 0.5, 0.5, 0.099], ["Si", "2h", 0.5, 0.5, 0.297]], "relaxed_in": "r²SCAN", "starting_structure": "a calculated one from the Alexandria database"}, "ground_state": {"method": "r²SCAN", "program": "dft", "energy_above_hull_meV_per_atom": 25, "magnetic_order": "none"}, "notes_on_the_results": {"notes": ["The free electrons' plasma energy is 5.61 eV (5.8 across c and 5.2 along c). The plasmon is given for light polarised across c, where the crystal conducts best. That polarisation's ε₁ first rises through zero at 1.45 eV, but with an ε₂ of 10 that is too damped to count as a plasmon. The lowest zero that is sharp, or has little loss, is the plasmon at 23.72 eV.", "Up to 8 eV, the mean ε₂ of the transitions between bands has a local peak of 21 at 3.2 eV. For light polarised across c, the ε₂ of the transitions between bands is already over 1 at 0.3 eV, the lowest energy that is looked at, so no onset is given. A clear window, in which it stays under 1 just above the plasmon, is looked for only where the plasmon lies under 5 eV.", "Between 0.5 and 5 eV, a small sphere of it in water absorbs with its most prominent peak at 4.92 eV, where its cross-section for each volume is 60 μm² per μm³ and ε is −0.23 + 7.1i. The sphere's plasmon needs ε₁ near −3.5 and a small ε₂.", "From 3.95 eV to 4.19 eV, ε₁ is negative for one polarisation and positive for another. But to count as hyperbolic it has to be larger in size than ε₂ in both, and no such range is 0.05 eV wide. Within that stretch it comes nearest at 4.16 eV, where ε is −0.38 + 11i across c and 0.40 + 12i along c."]}, "run_times": {"this_property": ["r²SCAN single point with independent-particle optics (10 atoms, 484 k-points, 242-point k-mesh for the optics, 123 bands, k·p interpolation between the k-points): 1.7 min on 4 vCPUs (AMD EPYC)."]}}